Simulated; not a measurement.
{"formula": "LaTiVO6", "space_group": "P3", "property": "orbital make-up of the electronic states", "method": {"name": "r²SCAN, with Löwdin's projections of the states", "program": "our DFT code", "known_error": "In our tests on 61 crystals, our DFT code and VASP agreed within 0.05 eV on a centre and 1 point on a share nine times in ten, but another choice of orbitals often changes a share by 10 to 60% of itself, and typically moves a centre by 0.1 eV, or by 0.3 for an early metal's d and 0.7 for a metal's p."}, "notes": ["Our DFT code projects the states on free atoms' orbitals, made orthogonal by Löwdin's method, and our own script averages over energy, so counts and shares are approximate.", "A shell's centre is the mean energy of the middle 80% of its filled states, over all its element's atoms, and its marks are the means around their 10% and 90% points. Its count includes its share of the bonds, so a formally empty shell has one too.", "What a shell has below the lowest energy that is counted, as in the 2s bands of N, O and F, is left out, so its count can be short.", "Energies are from the valence-band top, and states are counted down to −12 eV. A shell may have gaps between its marks, so its centre is a mean and needn't be a level. Weight in a distant band can pull a mark far out, and the centre too.", "The shares of the highest filled and the lowest empty state are means over any states that are degenerate with them. Those within 0.3 eV can differ, since a flatter band nearby can outweigh that state.", "The rest of the states lies in shells that aren't named, such as most elements' outer s, or in no orbital, as between the atoms. Most metals' empty p shells aren't projected on, so their neighbours' counts and shares take in part of that weight.", "The d shell of La is wide enough to take in part of the neighbours' states, so its weight in the filled states can be too high.", "The f shell of La is empty in the free atom, so its count is mixed in from other states, and its weight in the filled states depends much on the projection.", "The remaining notes are on the crystal's structure and ground state.", "In our tests on thirteen oxides of pentavalent V, the gap in r²SCAN was from 13% narrower than the measured one to 30% wider, and more often wider."], "values": {"filled_shells": {"La 5d": {"electrons_per_atom": 1.0, "centre_eV": -2.59, "lower_mark_eV": -4.0, "upper_mark_eV": -0.7}, "La 4f": {"electrons_per_atom": 0.2, "centre_eV": -1.47, "lower_mark_eV": -3.3, "upper_mark_eV": -0.3}, "Ti 3d": {"electrons_per_atom": 2.0, "centre_eV": -2.61, "lower_mark_eV": -3.9, "upper_mark_eV": -0.9}, "V 3d": {"electrons_per_atom": 2.8, "centre_eV": -3.4, "lower_mark_eV": -4.1, "upper_mark_eV": -1.5}, "O 2p": {"electrons_per_atom": 4.8, "centre_eV": -1.97, "lower_mark_eV": -3.9, "upper_mark_eV": -0.4}}, "shares_within_0.3_eV_of_the_valence_band_top_percent": {"O 2p": 93, "Ti 3d": 2, "La 5d": 1, "V 3d": 1, "La 4f": 1, "the rest": 3}, "shares_within_0.3_eV_of_the_conduction_band_bottom_percent": {"V 3d": 69, "O 2p": 22, "Ti 3d": 4, "La 5d": 2, "La 4f": 1, "the rest": 2}, "shares_of_the_highest_filled_state_percent": {"O 2p": 92, "V 3d": 1, "La 4f": 1, "Ti 3d": 1, "the rest": 5}, "shares_of_the_lowest_empty_state_percent": {"V 3d": 70, "O 2p": 18, "Ti 3d": 7, "La 5d": 2, "La 4f": 1, "the rest": 3}}, "structure": {"cell": {"a": 5.074, "c": 5.185}, "sites": [["La", "1a", 0, 0, 0], ["Ti", "1b", "1/3", "2/3", 0.4402], ["V", "1c", "2/3", "1/3", 0.5307], ["O", "3d", 0.3833, 0.0112, 0.6907], ["O", "3d", 0.3832, 0.3724, 0.2756]], "relaxed_in": "r²SCAN", "starting_structure": "a calculated one from the Alexandria database"}, "ground_state": {"method": "r²SCAN", "program": "our DFT code", "energy_above_hull_meV_per_atom": 94, "magnetic_order": "none"}, "run_times": {"this_property": ["Our DFT code, r²SCAN single point with density of states (9 atoms, 180 k-points, 1,859-point k-mesh for the density of states): 18 s on 16 vCPUs (AMD EPYC)."]}}